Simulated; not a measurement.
{"formula": "Ba4Zr3TiO12", "space_group": "P4/mmm", "property": "relaxed structure and formation energy", "method": {"name": "r²SCAN", "program": "dft", "known_error": "On oxides and halides in our tests, it missed measured formation enthalpies by 0.07 eV per atom and volumes by 1% on average. Its competing phases and elements may have used any of our builds. Put on one zero, their energies agreed within 0.13 meV per atom in nine of ten, but about one magnetic run in fifty ended in another state."}, "notes": ["A learned potential took the relaxation's first steps, and DFT finished it. No distortion of lower symmetry was looked for, except any that an order of spins or orbitals brings, so the crystal may be unstable against one.", "The hull is built from a list of measured and predicted phases of these elements, in the same method. Most of those were relaxed by a learned potential and then loosely by DFT, which in a few left the potential's cell as it was.", "In our tests the cohesive energies of 22 transition metals missed by 0.4 eV per atom on average, and a compound carries its elements' errors in proportion.", "A label such as Ba1 counts that element's sites, in the structure's order.", "Our list of phases has no other structure of this formula, so none was compared.", "The relaxed crystal is itself among the listed phases, one from the Materials Project.", "The gap in r²SCAN is typically 20 to 30% too narrow, by our tests."], "caution": "Some of these results are doubtful; see the notes after them.", "structure": {"cell": {"a": 4.165, "c": 16.566}, "sites": [["Ba", "2g", 0, 0, 0.1278], ["Ba", "2g", 0, 0, 0.3831], ["Zr", "1c", 0.5, 0.5, 0], ["Zr", "2h", 0.5, 0.5, 0.2546], ["Ti", "1d", 0.5, 0.5, 0.5], ["O", "2e", 0, 0.5, 0.5], ["O", "2f", 0, 0.5, 0], ["O", "2h", 0.5, 0.5, 0.1276], ["O", "2h", 0.5, 0.5, 0.3836], ["O", "4i", 0, 0.5, 0.2544]], "relaxed_in": "r²SCAN", "before_relaxation": {"source": "a calculated one from the Materials Project", "space_group": "P4/mmm", "cell": {"a": 4.216, "c": 16.781}, "sites": [["Ba", "2g", 0, 0, 0.1271], ["Ba", "2g", 0, 0, 0.3838], ["Zr", "1c", 0.5, 0.5, 0], ["Zr", "2h", 0.5, 0.5, 0.2536], ["Ti", "1d", 0.5, 0.5, 0.5], ["O", "2e", 0, 0.5, 0.5], ["O", "2f", 0, 0.5, 0], ["O", "2h", 0.5, 0.5, 0.1271], ["O", "2h", 0.5, 0.5, 0.3837], ["O", "4i", 0, 0.5, 0.253]]}}, "values": {"formation_energy_eV_per_atom": -3.536, "energy_above_hull_meV_per_atom": 12, "cohesive_energy_eV_per_atom": 6.74, "band_gap_eV": 2.24, "density_g_per_cm3": 6.14, "volume_Å3_per_atom": 14.37, "magnetic_order": "none", "dimensions_of_bonding": 3, "is_polar": false, "nearest_neighbours_Å": {"Ti–O": 1.93, "Zr–O": 2.08, "Ba–O": 2.84}, "neighbours": {"Ba1": "12 O (4 at 2.94, 4 at 2.96 and 4 at 2.97 Å) [BaO₁₂ cuboctahedron]", "Ba2": "12 O (4 at 2.84, 4 at 2.94 and 4 at 2.98 Å) [BaO₁₂ cuboctahedron]", "Zr1 and Zr2": "6 O at 2.08 to 2.14 Å [ZrO₆ octahedron]", "Ti": "6 O (2 at 1.93 and 4 at 2.08 Å) [TiO₆ octahedron]", "O1": "2 Ti at 2.08 Å (180° apart) and 4 Ba at 2.84 Å", "O2, O3 and O5": "2 Zr at 2.08 to 2.11 Å (180° apart) and 4 Ba at 2.94 to 2.98 Å", "O4": "1 Ti at 1.93 Å, 1 Zr at 2.14 Å (Ti–O–Zr 180°) and 4 Ba at 2.94 Å"}, "shortest_distances_of_other_pairs_Å": {"Ba–Ti": 3.52, "Ba–Zr": 3.62, "Ba–Ba": 3.87}, "lowest_mixture_of_other_formulas": [{"formula": "BaZrO3", "space_group": "Pm-3m", "share_of_atoms": 0.75, "formation_energy_eV_per_atom": -3.596, "structure_is_from": "the Materials Project"}, {"formula": "BaTiO3", "space_group": "R3m", "share_of_atoms": 0.25, "formation_energy_eV_per_atom": -3.408, "structure_is_from": "the Materials Project"}], "energy_above_that_mixture_meV_per_atom": 12}, "notes_on_the_results": {"notes": ["Through its 12 O, Ba1 shares faces with 6 Ba and 8 Zr, and corners with 12 Ba. Through its 12 O, Ba2 shares faces with 6 Ba, 4 Zr and 4 Ti, and corners with 12 Ba. Through its 6 O, Zr1 shares faces with 8 Ba, and corners with 6 Zr (Zr–O–Zr 180°). Through its 6 O, Zr2 shares faces with 8 Ba, and corners with 5 Zr (Zr–O–Zr 180°) and 1 Ti. Through its 6 O, Ti shares faces with 8 Ba, and corners with 2 Zr and 4 Ti (Ti–O–Ti 180°).", "The formation energy is relative to bcc Ba, ω-Zr (lower in r²SCAN than its usual form), ω-Ti (lower in r²SCAN than its usual form) and O₂ molecules.", "No moments survive from a start with parallel spins.", "Whether the band gap is direct is left open, since the calculated cell is nearly 4 copies of a smaller one, whose bands it folds together."]}, "run_times": {"relaxation_and_ground_state": ["r²SCAN single point, 2 runs (20 atoms): 9 s (32 k-points, spin-polarised) and 13 s (243 k-points) on 4 vCPUs (AMD EPYC).", "r²SCAN relaxation (20 atoms, 32 k-points, 5 steps): 9 s on 4 vCPUs (AMD EPYC).", "r²SCAN single point with band energies (20 atoms, 32 k-points, bands at 43 k-points): 7 s on 16 vCPUs (AMD EPYC).", "r²SCAN single point with band energies (20 atoms, 32 k-points, bands at 26 k-points): 10 s on 4 vCPUs (AMD EPYC).", "Together these used 4.6 vCPU-minutes."]}}